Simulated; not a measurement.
{"formula": "LaFe4Sb12", "space_group": "Im-3", "property": "vacancy", "of": {"defect": "Fe vacancy", "charge": 0}, "method": {"name": "r²SCAN supercell, relaxed in a fixed cell", "program": "dft", "known_error": "In 25 pure metals the vacancy's energy was 0.3 eV from the measured one on average and up to 1.1 eV off; no alloy or metallic compound was checked, and of magnetic compounds only two oxides, whose O vacancies were 0.3 and 0.9 eV too high."}, "notes": ["It is in an antiferromagnetic supercell of 68 atoms that repeats every 13.0 Å.", "The values leave out spin–orbit coupling.", "The remaining notes are on the crystal's structure and ground state.", "r²SCAN puts the magnetic metals Cr, Fe and Co too low in energy beside many of their compounds, so one that has been made can seem unstable, most of all where that element is among its competing phases.", "r²SCAN can give a metal moments that are too large, or that the real one lacks, and can choose the wrong order."], "caution": "Some of these results are doubtful; see the notes after them.", "structure": {"cell": {"a": 9.173}, "sites": [["La", "2a", 0, 0, 0], ["Fe", "8c", 0.25, 0.25, 0.25], ["Sb", "24g", 0, 0.1614, 0.3364]], "relaxed_in": "r²SCAN", "starting_structure": "a calculated one from the Materials Project"}, "values": {"formation_energy_with_its_atom_put_in_its_element_eV": 1.28, "the_same_with_no_atom_moved_eV": 1.31, "element_as": "ferromagnetic bcc Fe (space group Im-3m)", "change_of_net_moment_muB": 0.9}, "ground_state": {"method": "r²SCAN", "program": "dft", "energy_above_hull_meV_per_atom": 46, "magnetic_order": "antiferromagnetic"}, "notes_on_the_results": {"notes": ["Relaxing moves the nearest atoms: 6 Sb by 0.01 Å outwards.", "A learned potential (PET-OMat) gave DFT its first guess, and found no other low minimum by pushing the atoms around this vacancy.", "The crystal lies above a mixture that has elemental Fe, so Fe's chemical potential in it may be above the element's, which would raise the energy by as much."]}, "run_times": {"this_property": ["The learned potential PET-OMat, relaxations of a supercell with a vacancy (67 atoms, 1 defect position): 29 s on 16 vCPUs (AMD EPYC).", "r²SCAN relaxation in a fixed cell, 2 runs (16 k-points, spin-polarised, 4 steps): 2.0 min (67 atoms) and 2.5 min (68 atoms) on 16 vCPUs (Intel Xeon).", "r²SCAN single point, 4 runs (spin-polarised): from 31 s (34 atoms, 32 k-points) to 17 min (67 atoms, 5×5×5 k-mesh) on 16 vCPUs (Intel Xeon), summing to 21 min.", "Together these used 7.0 vCPU-hours.", "Its runs, timed or not, include those on the perfect crystal, but not any shared ones behind its element's energy."]}}